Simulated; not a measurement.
{"formula": "La2PdO2", "space_group": "I4/mmm", "property": "electric field gradients and quadrupole couplings", "method": {"name": "r²SCAN", "program": "dft", "known_error": "In our tests on 74 crystals, 83 quadrupole couplings of various elements lay typically 10% from the measured ones, and within 25% four times in five, though small ones can be far off."}, "notes": ["The gradients are for atoms at rest. Vzz is the tensor's principal value of largest size. A coupling is the size of eQVzz/h, for the isotope's tabulated quadrupole moment Q (Stone, IAEA, INDC(NDS)-0833, 2021)."], "caution": "The crystal's structure or ground state is in some doubt; see the notes after the results.", "values": {"sites": {"La": {"Vzz_1e21_V_per_m2": 5.51, "asymmetry": 0.0, "Vzz_axis": "along c", "isotope": "139La", "quadrupole_coupling_size_MHz": 27.4, "highest_NQR_line_MHz": 5.88}, "Pd": {"Vzz_1e21_V_per_m2": null}, "O": {"Vzz_1e21_V_per_m2": 0.67, "asymmetry": 0.0, "isotope": "17O", "quadrupole_coupling_size_MHz": 0.412, "highest_NQR_line_MHz": 0.124}}}, "structure": {"cell": {"a": 4, "c": 12.913}, "sites": [["La", "4e", 0, 0, 0.3471], ["Pd", "2a", 0, 0, 0], ["O", "4d", 0, 0.5, 0.25]], "relaxed_in": "r²SCAN", "starting_structure": "a calculated one from the Alexandria database"}, "ground_state": {"method": "r²SCAN", "program": "dft", "energy_above_hull_meV_per_atom": 89, "magnetic_order": "none"}, "notes_on_the_results": {"notes": ["In 10²¹ V/m², Vzz comes out as +0.48 (asymmetry 0.00) at Pd. That isn't given as a value, since it's what is left of large parts that cancel, on which our codes have disagreed.", "The remaining notes are on the crystal's structure and ground state.", "In our tests on compounds of Rh, Ir, Pd, Pt or Au with oxygen or a halogen, so narrow a gap in r²SCAN was typically 45 to 65% narrower than HSE06's, which may itself be too wide."]}, "run_times": {"this_property": ["r²SCAN single point with electric field gradients (5 atoms, 400 k-points): 7 s on 4 vCPUs (AMD EPYC)."]}}